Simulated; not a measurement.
{"material": "amorphous Ti₆₄Zr₃₆ oxide", "family": "amorphous high-κ oxides", "design": {"base": "Zr", "second": "Ti", "second_percent": 64, "third": null, "third_percent": 0, "fourth": null, "fourth_percent": 0, "nitrogen": 0}, "nominal_atomic_percent": {"O": 66.67, "Ti": 21.33, "Zr": 12.0}, "method": "One cell of this glass, which learned potentials quenched from the melt and DFT then relaxed. One cell's values scatter about the glass's. Springs kept the hot anions from pairing. So fast a quench leaves more disorder than a real glass has, and the composition may really crystallise or unmix. VASP then calculated the cells in r²SCAN+rVV10 at one k-point, without spin. A cell counts as relaxed if no force is over 0.15 eV/Å. A learned potential proposes how the ions follow a strain or a field, and directions in which it slides are pinned. That can leave one cell's modulus a fifth too high. The moduli are Voigt's averages, an upper bound. Neighbours are counted within 1.32 times the cation's usual distance to its three nearest anions, and their means are over the cations. The mean bond length averages each kind of bond's median. The formation energy is from the elements' crystals and molecules, whose runs had their own cutoff and k-meshes, with no correction. The electrons' responses are plain r²SCAN's. The spectrum is of independent electrons on a finer mesh, with the empty bands raised by HSE06's shift. Tauc's line is fitted where α is 30,000 to 200,000 per cm, and no gap is given where it ends well below the cells' lowest transitions. The index is at 633 nm, from ε∞ in a finite field, with that spectrum's dispersion.", "check_against_measurements": {"summary": "Against measurements on dense films and bulk glasses of oxides and oxynitrides, this method's mean error, and its root-mean-square error in a change, were: density 1% low and 5% (45 cases); Young's modulus 18% low and 21% (29 cases); index 1% high and 3% (34 cases); dielectric constant κ 3% low and 37% (76 cases); Tauc gap 13% low and 23% (31 cases, and 1 with no value). Over amorphous materials of all sorts, they were 1% high and 2% for 50 bond lengths, and 1% high and 13% for 53 coordination numbers. No formation energy or thermal conductivity was compared.", "properties": {"density": {"bar": "met", "least_change_taken_as_resolved": "12%"}, "Young's modulus": {"bar": "missed, with an error in a change of 21% (23% among films), against a bar of 11% and 64% for predicting no change", "least_change_taken_as_resolved": "26%"}, "refractive index": {"bar": "missed, with an error in a change of 4.1% among films, against a bar of 3.5% and 19% for predicting no change", "least_change_taken_as_resolved": "7%"}, "dielectric constant κ": {"bar": "missed, with an error in a change of 37% (45% among films), against a bar of 15% and 90% for predicting no change", "least_change_taken_as_resolved": "57%"}, "Tauc gap": {"bar": "missed, with an error in a change of 23%, against a bar of 9% and 39% for predicting no change", "least_change_taken_as_resolved": "26%"}, "mean bond length": {"bar": "missed, with an error in a change of 2.7% among films, against a bar of 2% and 22% for predicting no change", "least_change_taken_as_resolved": "4%"}, "mean coordination number": {"bar": "missed, with an error in a change of 13% (15% among films), against a bar of 10% and 69% for predicting no change", "least_change_taken_as_resolved": "17%"}}}, "known_limit": "In the comparison with measurements, five of nine films with much La or Zr had a calculated κ of 1.6 to 1.8 times the measured one, though two of LaLuO₃ had a third too little. So a rise in κ that comes from adding either may not be real.", "atoms_in_the_cell": {"O": 66, "Ti": 21, "Zr": 12}, "density_g_per_cm3": 4.593, "youngs_modulus_gpa": 146.755, "mean_coordination": 6.152, "mean_bond_length_angstrom": 2.014, "formation_energy_ev_per_atom": -3.439, "bulk_modulus_gpa": 132.569, "shear_modulus_gpa": 55.779, "failures": [], "structure_from_the_learned_potential": {"cubic_cell_side_angstrom": 10.45, "positions_angstrom": {"O": [[9.87, 6.498, 0.309], [0.97, 8.473, 4.746], [2.032, 8.483, 1.893], [4.244, 5.474, 5.973], [5.171, 4.065, 9.205], [0.239, 8.941, 7.959], [8.787, 4.0, 9.82], [10.18, 2.742, 5.448], [5.872, 0.096, 4.738], [7.131, 5.801, 8.163], [10.016, 8.367, 2.449], [7.19, 6.177, 0.395], [1.624, 0.57, 8.422], [4.84, 7.575, 7.414], [3.535, 9.34, 5.542], [0.623, 2.851, 3.126], [2.376, 7.348, 6.672], [10.414, 5.858, 2.709], [4.373, 2.756, 6.549], [1.286, 0.678, 1.172], [5.995, 1.062, 9.405], [3.105, 9.065, 8.495], [0.992, 3.841, 0.157], [7.648, 0.229, 0.547], [3.686, 10.342, 0.438], [7.576, 4.716, 2.607], [5.763, 7.638, 4.679], [10.162, 9.369, 0.025], [4.364, 6.485, 10.062], [4.601, 4.421, 1.421], [5.323, 1.304, 1.779], [6.032, 8.92, 1.529], [8.909, 1.1, 8.503], [9.53, 0.702, 3.571], [2.616, 4.623, 3.751], [6.897, 3.065, 0.521], [2.388, 5.818, 1.372], [4.025, 2.1, 4.072], [8.841, 8.227, 5.677], [7.142, 2.941, 8.167], [4.143, 9.661, 3.106], [10.091, 6.007, 5.221], [6.825, 9.527, 7.138], [7.188, 2.368, 3.744], [7.367, 5.548, 5.425], [5.199, 4.609, 3.803], [5.702, 8.827, 9.673], [0.34, 2.828, 8.037], [7.613, 9.79, 3.158], [8.149, 1.166, 6.102], [5.236, 6.799, 2.292], [10.288, 6.406, 8.088], [7.983, 7.083, 3.151], [3.445, 2.446, 9.125], [9.112, 4.378, 7.177], [0.014, 0.101, 6.043], [4.647, 0.58, 7.31], [3.224, 7.117, 3.93], [1.566, 7.644, 9.965], [2.309, 1.056, 5.956], [8.401, 8.089, 8.445], [2.751, 2.714, 1.385], [2.252, 5.042, 8.759], [9.481, 1.8, 0.859], [1.856, 0.283, 3.619], [2.049, 3.831, 5.973]], "Ti": [[9.082, 2.588, 7.102], [0.748, 2.483, 1.339], [7.008, 4.607, 9.411], [5.318, 2.407, 8.27], [9.856, 7.617, 4.245], [4.248, 0.786, 5.485], [8.006, 1.837, 10.056], [7.629, 0.829, 4.375], [5.882, 9.034, 3.433], [8.606, 5.985, 1.851], [0.489, 1.163, 4.615], [5.295, 9.302, 7.94], [6.591, 5.976, 3.976], [5.723, 7.291, 0.51], [2.487, 8.816, 3.63], [3.797, 3.914, 5.127], [9.942, 7.858, 9.311], [4.02, 7.244, 5.737], [0.953, 7.035, 1.406], [5.618, 10.422, 0.426], [3.762, 5.658, 2.615]], "Zr": [[1.795, 9.534, 6.776], [0.031, 4.616, 8.957], [6.038, 3.184, 2.31], [8.818, 9.857, 7.243], [0.697, 4.393, 4.51], [1.831, 9.823, 10.034], [8.564, 6.42, 6.865], [3.268, 0.988, 2.221], [2.229, 2.337, 7.544], [3.26, 4.122, 10.356], [3.028, 6.966, 8.581], [9.281, 10.2, 1.712]]}}, "structure_relaxed_by_dft": {"cubic_cell_side_angstrom": 10.45, "positions_angstrom": {"O": [[9.869, 6.489, 0.305], [0.973, 8.493, 4.748], [2.021, 8.502, 1.889], [4.236, 5.476, 5.969], [5.177, 4.062, 9.213], [0.236, 8.954, 7.977], [8.779, 3.97, 9.802], [10.18, 2.743, 5.446], [5.872, 0.1, 4.727], [7.125, 5.812, 8.171], [10.009, 8.335, 2.448], [7.182, 6.174, 0.399], [1.633, 0.572, 8.426], [4.844, 7.564, 7.412], [3.544, 9.343, 5.536], [0.641, 2.834, 3.136], [2.368, 7.35, 6.668], [10.41, 5.828, 2.695], [4.381, 2.75, 6.537], [1.293, 0.69, 1.158], [5.99, 1.069, 9.409], [3.103, 9.059, 8.487], [0.992, 3.847, 0.162], [7.65, 0.222, 0.547], [3.693, 10.342, 0.437], [7.558, 4.724, 2.596], [5.765, 7.645, 4.675], [10.173, 9.356, 0.048], [4.354, 6.476, 10.071], [4.604, 4.43, 1.418], [5.331, 1.294, 1.784], [6.039, 8.911, 1.529], [8.904, 1.109, 8.509], [9.54, 0.687, 3.582], [2.614, 4.619, 3.742], [6.883, 3.053, 0.521], [2.388, 5.836, 1.383], [4.038, 2.107, 4.067], [8.84, 8.244, 5.689], [7.13, 2.948, 8.166], [4.141, 9.658, 3.093], [10.08, 6.018, 5.212], [6.821, 9.529, 7.144], [7.207, 2.366, 3.73], [7.36, 5.547, 5.427], [5.195, 4.608, 3.808], [5.691, 8.825, 9.669], [0.338, 2.838, 8.039], [7.622, 9.782, 3.161], [8.148, 1.173, 6.1], [5.249, 6.79, 2.296], [10.276, 6.416, 8.086], [7.989, 7.076, 3.169], [3.447, 2.452, 9.113], [9.109, 4.384, 7.171], [0.019, 0.109, 6.051], [4.656, 0.584, 7.313], [3.221, 7.125, 3.93], [1.565, 7.631, 9.966], [2.321, 1.051, 5.948], [8.396, 8.099, 8.444], [2.763, 2.723, 1.382], [2.243, 5.044, 8.752], [9.476, 1.799, 0.882], [1.864, 0.286, 3.612], [2.054, 3.81, 5.959]], "Ti": [[9.076, 2.593, 7.105], [0.752, 2.485, 1.338], [7.001, 4.612, 9.422], [5.308, 2.4, 8.268], [9.851, 7.629, 4.26], [4.253, 0.796, 5.49], [8.009, 1.851, 10.063], [7.633, 0.826, 4.372], [5.881, 9.037, 3.428], [8.623, 5.98, 1.867], [0.5, 1.165, 4.617], [5.286, 9.294, 7.937], [6.587, 5.979, 3.972], [5.724, 7.289, 0.514], [2.488, 8.824, 3.629], [3.795, 3.907, 5.119], [9.934, 7.861, 9.312], [4.022, 7.241, 5.734], [0.953, 7.044, 1.396], [5.635, 10.42, 0.425], [3.762, 5.66, 2.618]], "Zr": [[1.79, 9.523, 6.772], [0.031, 4.625, 8.967], [6.024, 3.185, 2.317], [8.82, 9.86, 7.249], [0.693, 4.393, 4.506], [1.84, 9.815, 10.036], [8.549, 6.418, 6.871], [3.27, 0.986, 2.207], [2.219, 2.328, 7.545], [3.266, 4.127, 10.352], [3.03, 6.958, 8.576], [9.277, 10.197, 1.715]]}}, "run_times": ["melt and quench on the learned potential PET-MAD-S 1.6 (with VASP's single points, to correct its pressure), 6 runs (99 to 102 atoms): 3,569 to 9,326 s each on 4 vCPUs (AMD EPYC, Intel Xeon).", "r²SCAN+rVV10 relaxation in VASP, 6 runs (99 to 102 atoms): 279 to 14,910 s each on 16 vCPUs (AMD EPYC, Intel Xeon).", "r²SCAN response to a field in VASP, 4 runs (99 to 102 atoms): 1,264 to 2,320 s each on 16 vCPUs (AMD EPYC, Intel Xeon).", "r²SCAN+rVV10 force constants in VASP, 4 runs (99 to 102 atoms): 952 to 2,000 s each on 16 vCPUs (AMD EPYC).", "r²SCAN+rVV10 elastic constants in VASP, 5 runs (99 to 102 atoms): 816 to 3,364 s each on 16 vCPUs (AMD EPYC, Intel Xeon).", "HSE06 levels in VASP, 4 runs (99 to 102 atoms): 198 to 463 s each on 16 vCPUs (AMD EPYC, Intel Xeon).", "r²SCAN optical spectrum in VASP, 4 runs (99 to 102 atoms): 830 to 1,517 s each on 16 vCPUs (AMD EPYC, Intel Xeon)."]}